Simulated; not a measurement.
{"formula": "Cu2InS3", "space_group": "Fdd2", "property": "electric field gradients and quadrupole couplings", "method": {"name": "r²SCAN", "program": "dft", "known_error": "In our tests on 74 crystals, 83 quadrupole couplings of various elements lay typically 10% from the measured ones, and within 25% four times in five, though small ones can be far off."}, "notes": ["Spin–orbit coupling is left out, which can move the gradients at and beside In. In our tests it moved some heavy elements' by next to nothing, and Bi's in Bi₂Se₃ by over half."], "caution": "Some of these results are doubtful; see the notes after them.", "values": {"sites": null}, "structure": {"cell": {"a": 7.653, "b": 22.876, "c": 10.855}, "sites": [["Cu", "8a", 0, 0, 0], ["Cu", "8a", 0, 0, 0.496], ["Cu", "16b", 0.0043, 0.1642, 0.4921], ["In", "16b", 0.0094, 0.3282, 0.4941], ["S", "16b", 0, 0.2413, 0.3603], ["S", "16b", 0.0121, 0.0799, 0.8706], ["S", "16b", 0.0207, 0.4181, 0.8775]], "relaxed_in": "r²SCAN", "starting_structure": "a calculated one from the Alexandria database"}, "ground_state": {"method": "r²SCAN", "program": "dft", "energy_above_hull_meV_per_atom": 0, "magnetic_order": "none"}, "notes_on_the_results": {"notes": ["The gradients are for atoms at rest. Vzz is the tensor's principal value of largest size, in 10²¹ V/m², and η its asymmetry. C_Q is the size of eQVzz/h, for ⁶³Cu, which has spin 3/2 and Q = −220 mb (Stone, IAEA, INDC(NDS)-0833, 2021). A site's number counts its element's sites in the structure's order. None is given as a value, since a gradient at Cu didn't settle.", "At Cu1, Vzz = −1.02 along b and η = 0.43, so ⁶³Cu has C_Q = 5.43 MHz and its NQR line at 2.79 MHz. A coarser mesh of k-points changes it by 11%.", "The gradient at Cu2 didn't settle, since its Vzz of about −0.54 changes by 0.13 on a coarser mesh of k-points.", "At Cu3, Vzz = −1.57 towards a neighbouring S and η = 0.34, so ⁶³Cu has C_Q = 8.33 MHz and its NQR line at 4.24 MHz. A coarser mesh of k-points changes it by 8%.", "By Löwdin's projections, Cu1's d orbitals hold 9.70 electrons, and dxy + dx²−y² − (dxz + dyz)/2 − dz² is −0.05, with z along the axis of Vzz; Cu3's d orbitals hold 9.67 electrons, and dxy + dx²−y² − (dxz + dyz)/2 − dz² is −0.07, with z along the axis of Vzz. These counts move charge from anions to cations, so they compare only between sites with like neighbours, and to about 0.03 electron. A positive imbalance makes Vzz more positive, but uneven p orbitals, which aren't counted, often outweigh it.", "Vzz at other sites: In +3.83 (with η = 0.91, so of unsure sign), S1 +4.54, S2 −5.28, S3 +4.02.", "At another element's site that isn't called unsure, a coarser mesh of k-points may change the gradient by up to a quarter, or by 0.04 × 10²¹ V/m² where it is small."]}, "run_times": {"this_property": ["r²SCAN single point with electric field gradients, 2 runs (24 atoms): 38 s (189 k-points) and 73 s (384 k-points) on 16 vCPUs (AMD EPYC).", "r²SCAN single point (24 atoms, 189 k-points): 59 s on 16 vCPUs (AMD EPYC).", "Together these used 45 vCPU-minutes."]}}